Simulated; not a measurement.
{"formula": "Ca2MgSi2O7", "space_group": "P-42_1m", "property": "the elastic constants, and the bulk, shear and Young's moduli", "method": {"name": "small strains, starting from the crystal as relaxed in r²SCAN+D4", "program": "our DFT code", "run_in": "r²SCAN+D4", "as_run": ["Our DFT code strained the relaxed crystal, in r²SCAN+D4."], "in_general": "The cell is strained slightly along each independent direction, its atoms are relaxed, and the elastic constants are read from the stresses, in the ground state's own method and magnetic order. The moduli are Hill's means for a dense polycrystal at 0 K. They say how a perfect crystal gives at first, and nothing of when it yields or breaks. Our DFT code, VASP or ABINIT gives the forces and stresses, and our own scripts fit the constants to them. Outside our DFT code they also relax the atoms, and they correct VASP's stress for its cutoff."}, "notes": ["Our DFT code strained the relaxed crystal, in r²SCAN+D4."], "caution": "Some of these results are doubtful; see the notes after them.", "structure": {"cell": {"a": 7.799, "c": 4.968}, "sites": [["Ca", "4e", 0.1678, 0.6678, 0.4956], ["Mg", "2a", 0, 0, 0], ["Si", "4e", 0.3589, 0.8589, 0.0691], ["O", "2c", 0, 0.5, 0.8138], ["O", "4e", 0.3582, 0.8582, 0.7471], ["O", "8f", 0.0819, 0.1843, 0.7803]], "relaxed_in": "r²SCAN+D4", "starting_structure": "a calculated one from the Materials Project"}, "values": {"bulk_modulus_in_GPa": null, "shear_modulus_in_GPa": null, "Young's_modulus_in_GPa": null}, "notes_on_the_results": {"notes": ["Stiffness: no reliable result. By the program dftd4, D4's coefficients change steeply with the strain, as they do at a step in that term, so the stresses give no reliable elastic constants.", "A linear fit to the stresses all the same gives, in GPa, C₁₁ = 173, C₁₂ = 102, C₁₃ = 58.7, C₃₃ = 167, C₄₄ = 30.1, C₆₆ = 64.1 (atoms relaxed under strains of about 1%, x along a and y in the plane of a and b). Hill's mean of those gives a bulk modulus of 105 GPa and a shear modulus of 42.0 GPa. These numbers may be far off, and don't count as results."]}, "run_times": {"this_calculation": ["Our DFT code, r²SCAN+D4 relaxation in a fixed cell for the elastic constants, 5 runs (24 atoms, 72 k-points): from 18 s (4 steps) to 2.2 min (10 steps) on 16 vCPUs, summing to 4.9 min.", "dftd4, D4 dispersion coefficients under strain (24 atoms): 2 s on 4 vCPUs (AMD EPYC).", "Together these used 79 vCPU-minutes."]}}